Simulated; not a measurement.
{"material": "amorphous SiO₂/largely crystalline HfO₂ with an oxide layer of 50% Mg and 50% Po, at 10.9×10¹⁴ cations/cm²", "family": "thinner and thicker dipole layers between amorphous silica and largely crystalline hafnia", "design": {"dopant": "Mg", "codopant": "Po", "share": 50, "cations": 12}, "added_cations_1e14_per_cm2": {"Mg": 5.44, "Po": 5.44}, "method": "Learned potentials made this structure. NEP89 quenched the two films, and PET-MAD relaxed them, and then, with every mass set to 25 u, melted the middle of the stack at 5000 K, held it at 3200 K for 4.5 ps, cooled it to 1400 K in 9 ps and then to 100 K, and relaxed it. r²SCAN at 500 eV (PAW, Γ point, dipole correction) then relaxed it for up to 12 steps, towards 0.12 eV/Å. Atoms tagged 0 stayed where the potentials put them, and those tagged 2 moved as one body. The undoped stacks' and crystalline oxides' values were calculated beforehand in the DFT code, with the same PAW files. A threshold shift is the vacuum step of a blank, which is the same stack with a layer of HfO₂, less this stack's. The blank's layer has as many cations as this one. What HSE06 adds to the blank is taken from a blank with eight. No cell was tested for whether bonds still join the silica to the hafnia.", "check_against_measurements": "At this dose the method failed its check. With La, Al and Y, mean shifts from the blank were 0.37 V off, where predicting no shift gives 0.29, though the three came out in the measured order. From the stack with no layer, which wasn't the check's zero, they were 0.20 V off. The measured values were interpolated or scaled from other doses, and the other elements and quantities are unchecked at this one. Measured with Mg alone, in other stacks: −0.2 V (Ritzenthaler et al., ICICDT 2015) and −0.5 V (Sato et al., VLSI Symposium 2008), both at unknown doses. No measured shift was compared for Po.", "limits": "There is no silicon channel, gate metal or fixed charge, and the layer was put at the interface by hand. The potentials have no explicit long-range electrostatics. PET-MAD's energies favour large dipoles more than r²SCAN's do, so it probably exaggerates differences between layers. The slab's free faces can set its gap. The melt's height is fixed by an assumed volume for each oxide, which the added thickness mostly repeats.", "note": "This is one small glass. Its step scatters from glass to glass by 0.6 to 1.2 V, depending on the layer, so only the mean of many is a prediction. A state's shares are as the DFT code divides it among the atoms, and another division would give other shares.", "zero_of_the_shifts": "The blank only adds HfO₂ to HfO₂, which should shift nothing, yet its vacuum step lies 0.41 ± 0.05 V from that of the stack with no layer, for an unknown cause. So the zero of these shifts is unsure by about that much, and those from the blank were mostly more negative than the measured ones.", "threshold_shift_of_all_cells_V": {"mean": -0.661, "standard_error": 0.072, "cells": 127, "mean_from_the_stack_with_no_layer": -0.252}, "r2SCAN": {"vacuum_step_hafnia_less_silica_eV": -2.017, "slab_gap_eV": 2.548, "highest_filled_state_shares": {"O": 0.94, "Si": 0.03, "Hf": 0.0, "Mg": 0.02, "Po": 0.0}, "lowest_empty_state_shares": {"O": 0.49, "Si": 0.01, "Hf": 0.02, "Mg": 0.01, "Po": 0.47}, "threshold_shift_V": 0.143, "largest_force_left_eV_per_angstrom": 0.623, "dopants": {"Mg": {"effective_coordination_number": 4.76, "oxygen_bond_angstrom": 2.051, "share_of_its_oxygens_on_Si": 0.33, "share_of_its_oxygens_on_Hf": 0.63}, "Po": {"effective_coordination_number": 4.11, "oxygen_bond_angstrom": 2.121, "share_of_its_oxygens_on_Si": 0.54, "share_of_its_oxygens_on_Hf": 0.38}}, "Si_O_Si_bridges": 39, "oxygens_on_one_Si": 19, "O_O_bonds": 0}, "structure_from_the_learned_potentials": {"cell_angstrom": [10.5, 10.5, 30.0], "elements": "O O O O Si O O Si O Si O Si O O O O O Si Si O O Si Si Si O Si O O O Si O O O Si Si O O O Si O Si O O Si O Si O O Si O O O O O Si O O O O O O Si O Si Si O O O Si O O Si O O Hf O O O O O Hf O Hf Hf O O O Hf Hf O Hf Hf O O Hf Hf O O O O O O O O O Hf O O Hf Hf O O O O O O O Hf O O O Hf Hf Hf O Hf Hf O O O Hf O O O Hf O O O Hf O Hf O Hf O O O Mg O O O Mg Po O Po Po Mg O Mg O O O O O O Mg O O Po O Po Mg O O Po", "tags": "111010101100111010101010011111110101000001110000000000011001110011110001112212122212112122222111111122121221212212112121112111222212211221112122111111111111111111111111111111", "positions_angstrom": [[3.882, 5.979, 20.525], [7.997, 8.35, 9.959], [9.97, 2.446, 12.269], [5.884, 2.443, 5.752], [4.631, 2.045, 10.67], [0.564, 1.267, 5.667], [7.647, 1.382, 12.844], [8.22, 1.629, 8.552], [8.583, 5.953, 9.596], [2.121, 5.365, 10.412], [4.979, 0.571, 7.517], [3.121, 4.092, 7.934], [1.87, 1.058, 15.407], [0.415, 8.772, 10.071], [3.398, 7.274, 14.023], [8.508, 2.124, 5.512], [9.663, 4.0, 10.309], [9.2, 8.319, 6.129], [1.52, 7.931, 9.236], [8.0, 7.351, 5.523], [10.041, 6.125, 11.888], [5.835, 0.018, 8.77], [7.733, 8.228, 14.942], [1.862, 1.843, 9.029], [3.276, 1.653, 5.883], [4.495, 7.772, 9.328], [8.322, 1.784, 10.187], [1.541, 4.045, 11.207], [2.742, 8.917, 16.004], [3.812, 7.813, 15.538], [7.65, 5.038, 11.93], [3.266, 4.87, 9.376], [7.012, 6.582, 7.8], [8.959, 5.275, 11.006], [3.934, 6.487, 6.422], [5.45, 0.707, 10.186], [9.583, 1.3, 7.749], [5.411, 6.386, 5.727], [4.66, 1.943, 6.702], [0.157, 7.94, 5.48], [6.974, 6.236, 6.199], [4.215, 2.025, 12.277], [3.183, 1.875, 9.921], [8.8, 1.385, 11.686], [1.915, 0.639, 7.937], [9.534, 1.0, 6.145], [1.792, 3.168, 8.066], [2.84, 7.321, 5.562], [8.152, 7.243, 8.76], [7.395, 0.229, 8.364], [2.162, 9.77, 5.676], [4.149, 7.168, 7.863], [7.429, 4.682, 5.88], [3.195, 5.057, 6.647], [1.643, 8.293, 6.059], [9.589, 0.002, 11.708], [5.111, 6.833, 10.522], [9.048, 9.944, 5.878], [7.467, 2.858, 7.794], [7.735, 9.384, 13.798], [1.198, 6.332, 9.495], [7.601, 0.503, 14.223], [4.41, 3.12, 7.791], [1.981, 0.748, 6.292], [0.263, 3.076, 10.982], [0.62, 1.827, 10.038], [5.519, 8.958, 8.968], [9.528, 1.094, 19.596], [7.337, 3.072, 6.186], [9.196, 7.953, 7.732], [1.437, 8.235, 7.656], [10.361, 7.468, 16.327], [7.573, 8.946, 16.382], [0.46, 9.073, 20.774], [2.16, 0.574, 24.092], [0.408, 6.973, 24.516], [2.143, 3.59, 18.837], [2.164, 9.821, 22.508], [7.329, 8.611, 20.892], [5.661, 9.828, 22.505], [9.159, 0.575, 24.09], [5.66, 7.301, 22.705], [8.966, 9.891, 20.458], [5.66, 0.578, 24.089], [4.161, 0.674, 20.153], [3.993, 0.698, 17.36], [5.66, 2.051, 22.699], [7.623, 2.154, 19.259], [7.411, 8.415, 22.988], [7.411, 4.533, 24.462], [5.66, 5.828, 24.093], [0.412, 3.16, 22.99], [3.912, 4.532, 24.465], [4.011, 3.391, 20.696], [5.704, 10.224, 16.757], [2.337, 4.881, 16.818], [2.274, 8.816, 18.741], [9.066, 3.496, 18.798], [0.179, 9.024, 16.686], [5.494, 5.898, 18.639], [0.41, 4.53, 24.462], [9.161, 7.296, 22.696], [3.893, 3.657, 17.103], [7.413, 6.975, 24.515], [2.216, 6.126, 18.542], [7.411, 3.165, 22.988], [2.16, 7.294, 22.702], [2.618, 6.275, 11.674], [3.909, 8.413, 22.992], [0.318, 2.537, 18.826], [7.411, 9.783, 24.463], [0.409, 9.78, 24.459], [5.379, 8.852, 18.552], [2.16, 2.044, 22.701], [7.183, 0.728, 17.807], [3.906, 8.63, 20.806], [3.908, 6.973, 24.52], [5.651, 4.655, 20.338], [9.162, 2.047, 22.701], [0.402, 6.026, 20.435], [0.775, 8.327, 13.031], [2.369, 10.003, 20.365], [3.91, 3.164, 22.99], [3.92, 7.228, 18.899], [6.048, 4.064, 15.108], [3.802, 2.299, 18.785], [2.16, 5.824, 24.094], [5.66, 4.579, 22.507], [3.91, 1.724, 24.516], [3.912, 9.782, 24.465], [2.034, 4.942, 20.402], [7.409, 1.725, 24.514], [9.158, 9.824, 22.505], [0.508, 3.353, 20.795], [5.679, 9.796, 20.372], [9.161, 4.573, 22.504], [0.41, 1.722, 24.52], [7.282, 3.41, 20.892], [1.913, 10.282, 17.058], [9.046, 8.81, 18.827], [9.16, 5.826, 24.088], [7.2, 0.63, 20.535], [0.411, 8.41, 22.987], [2.163, 4.572, 22.509], [1.075, 6.521, 15.823], [3.012, 8.306, 9.802], [9.319, 4.753, 20.52], [8.901, 0.788, 15.183], [5.811, 3.164, 18.767], [6.262, 0.733, 15.076], [5.637, 4.558, 17.108], [1.365, 6.496, 13.438], [9.793, 6.703, 17.686], [7.683, 5.136, 14.647], [0.194, 2.138, 15.356], [8.967, 10.239, 17.131], [4.859, 4.906, 12.734], [0.476, 7.59, 19.23], [10.484, 1.138, 17.166], [5.196, 8.636, 15.559], [5.501, 3.296, 10.316], [0.688, 3.593, 16.84], [3.853, 6.575, 16.63], [7.747, 5.813, 19.931], [5.909, 4.962, 10.966], [2.573, 4.426, 14.734], [7.447, 5.453, 16.699], [4.261, 3.38, 13.889], [9.186, 7.404, 15.133], [9.509, 8.487, 11.509], [4.366, 6.78, 12.378], [6.831, 6.97, 14.326], [1.877, 0.983, 18.983], [7.711, 7.016, 18.311]]}, "structure_after_r2SCAN": {"cell_angstrom": [10.5, 10.5, 30.0], "elements": "O O O O Si O O Si O Si O Si O O O O O Si Si O O Si Si Si O Si O O O Si O O O Si Si O O O Si O Si O O Si O Si O O Si O O O O O Si O O O O O O Si O Si Si O O O Si O O Si O O Hf O O O O O Hf O Hf Hf O O O Hf Hf O Hf Hf O O Hf Hf O O O O O O O O O Hf O O Hf Hf O O O O O O O Hf O O O Hf Hf Hf O Hf Hf O O O Hf O O O Hf O O O Hf O Hf O Hf O O O Mg O O O Mg Po O Po Po Mg O Mg O O O O O O Mg O O Po O Po Mg O O Po", "tags": "111010101100111010101010011111110101000001110000000000011001110011110001112212122212112122222111111122121221212212112121112111222212211221112122111111111111111111111111111111", "positions_angstrom": [[3.712, 6.184, 20.122], [8.089, 8.36, 9.955], [9.936, 2.594, 12.225], [5.884, 2.443, 5.752], [4.64, 2.042, 10.65], [0.564, 1.267, 5.667], [7.496, 1.599, 12.642], [8.22, 1.629, 8.552], [8.281, 5.923, 9.69], [2.161, 5.419, 10.375], [4.979, 0.571, 7.517], [3.121, 4.092, 7.934], [1.712, 1.232, 14.994], [0.46, 8.889, 10.053], [3.361, 7.446, 13.768], [8.508, 2.124, 5.512], [9.738, 4.131, 10.222], [9.2, 8.319, 6.129], [1.543, 8.002, 9.24], [8.0, 7.351, 5.523], [9.892, 6.218, 11.912], [5.835, 0.018, 8.77], [7.184, 8.371, 14.676], [1.862, 1.843, 9.029], [3.276, 1.653, 5.883], [4.52, 7.792, 9.297], [8.366, 1.888, 10.142], [1.559, 4.128, 11.218], [3.071, 9.303, 15.716], [3.896, 8.004, 15.202], [7.659, 4.875, 11.976], [3.277, 4.894, 9.345], [7.012, 6.582, 7.8], [8.924, 5.286, 11.008], [3.934, 6.487, 6.422], [5.449, 0.689, 10.194], [9.583, 1.3, 7.749], [5.411, 6.386, 5.727], [4.66, 1.943, 6.702], [0.157, 7.94, 5.48], [6.974, 6.236, 6.199], [4.24, 2.041, 12.262], [3.179, 1.875, 9.925], [8.78, 1.506, 11.643], [1.915, 0.639, 7.937], [9.534, 1.0, 6.145], [1.792, 3.168, 8.066], [2.84, 7.321, 5.562], [8.152, 7.243, 8.76], [7.395, 0.229, 8.364], [2.162, 9.77, 5.676], [4.149, 7.168, 7.863], [7.429, 4.682, 5.88], [3.195, 5.057, 6.647], [1.643, 8.293, 6.059], [9.539, 0.123, 11.796], [5.176, 6.838, 10.44], [9.048, 9.944, 5.878], [7.467, 2.858, 7.794], [7.378, 9.55, 13.539], [1.185, 6.404, 9.531], [7.366, 0.652, 13.965], [4.41, 3.12, 7.791], [1.981, 0.748, 6.292], [0.282, 3.17, 10.938], [0.632, 1.876, 10.058], [5.56, 8.956, 8.938], [9.366, 1.355, 19.224], [7.337, 3.072, 6.186], [9.196, 7.953, 7.732], [1.437, 8.235, 7.656], [10.097, 7.68, 15.871], [7.407, 9.121, 16.152], [0.326, 9.282, 20.354], [2.016, 0.785, 23.665], [0.263, 7.184, 24.089], [1.982, 3.834, 18.42], [2.019, 10.032, 22.081], [7.19, 8.811, 20.425], [5.517, 10.039, 22.077], [9.015, 0.787, 23.663], [5.516, 7.512, 22.278], [8.839, 10.12, 20.034], [5.516, 0.789, 23.662], [4.019, 0.887, 19.752], [3.855, 0.998, 17.016], [5.516, 2.262, 22.272], [7.464, 2.375, 18.867], [7.267, 8.626, 22.561], [7.267, 4.744, 24.034], [5.516, 6.039, 23.666], [0.268, 3.372, 22.563], [3.767, 4.743, 24.038], [3.864, 3.599, 20.293], [5.494, 10.414, 16.448], [2.182, 5.074, 16.44], [2.131, 9.061, 18.315], [8.899, 3.707, 18.315], [0.14, 9.194, 16.179], [5.356, 6.184, 18.271], [0.266, 4.742, 24.034], [9.017, 7.507, 22.268], [3.786, 3.919, 16.742], [7.269, 7.186, 24.088], [2.021, 6.376, 18.151], [7.267, 3.376, 22.56], [2.016, 7.505, 22.275], [2.727, 6.329, 11.581], [3.765, 8.624, 22.565], [0.155, 2.756, 18.418], [7.266, 9.994, 24.036], [0.265, 9.991, 24.032], [5.204, 9.062, 18.137], [2.016, 2.255, 22.273], [6.918, 0.919, 17.449], [3.755, 8.845, 20.381], [3.764, 7.185, 24.093], [5.555, 4.91, 19.937], [9.017, 2.258, 22.274], [0.216, 6.253, 20.023], [0.799, 8.433, 12.891], [2.225, 10.228, 19.961], [3.766, 3.375, 22.563], [3.739, 7.444, 18.527], [6.144, 4.125, 14.855], [3.662, 2.569, 18.439], [2.016, 6.035, 23.666], [5.516, 4.79, 22.079], [3.765, 1.935, 24.089], [3.767, 9.993, 24.038], [1.856, 5.18, 19.998], [7.265, 1.936, 24.087], [9.014, 10.035, 22.078], [0.347, 3.58, 20.361], [5.543, 10.03, 19.97], [9.017, 4.784, 22.077], [0.266, 1.933, 24.092], [7.16, 3.6, 20.48], [1.828, 10.497, 16.673], [8.966, 9.113, 18.384], [9.016, 6.038, 23.66], [7.058, 0.844, 20.141], [0.267, 8.621, 22.56], [2.018, 4.784, 22.082], [0.833, 6.695, 15.408], [3.048, 8.354, 9.782], [9.142, 4.969, 20.099], [8.673, 0.924, 14.918], [5.689, 3.434, 18.377], [6.001, 0.944, 14.761], [5.55, 4.803, 16.763], [1.394, 6.586, 13.256], [9.592, 6.956, 17.274], [7.64, 5.347, 14.283], [0.023, 2.238, 15.008], [8.836, 10.387, 16.742], [4.903, 4.936, 12.586], [0.319, 7.799, 18.777], [10.345, 1.288, 16.811], [5.408, 8.651, 15.077], [5.506, 3.284, 10.278], [0.562, 3.733, 16.397], [3.742, 6.826, 16.323], [7.532, 5.968, 19.542], [5.965, 4.987, 10.786], [2.558, 4.668, 14.431], [7.164, 5.931, 16.326], [4.272, 3.454, 13.771], [8.815, 7.628, 14.778], [9.557, 8.607, 11.508], [4.505, 6.828, 12.297], [6.619, 7.007, 13.774], [1.73, 1.211, 18.589], [7.514, 7.262, 17.958]]}, "run_times": ["melt and quench of 2 cells with the learned potential PET-MAD, 64 runs (174 atoms): 2,159 to 5,844 s each on 4 vCPUs (AMD EPYC, Intel Xeon).", "r²SCAN relaxation, 128 runs (174 atoms): 508 to 2,954 s each on 16 vCPUs (AMD EPYC, Intel Xeon).", "HSE06 single point, 4 runs (174 atoms): 959 to 1,443 s each on 16 vCPUs (AMD EPYC)."]}